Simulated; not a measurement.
{"material": "amorphous Si₅₄Ge₄₆ oxide", "family": "silicate glasses and oxynitrides", "design": {"base": "Si", "second": "Ge", "second_percent": 46, "third": null, "third_percent": 0, "fourth": null, "fourth_percent": 0, "nitrogen": 0}, "nominal_atomic_percent": {"Ge": 15.33, "O": 66.67, "Si": 18.0}, "method": "The learned potential PET-MAD-S 1.6 cooled 6 melts of about 100 atoms (starting temperature 3700 to 4300 K) at 82 to 94 K/ps, with its pressure corrected to DFT's, to 45% of their starting temperature, and then to 300 K in a few ps. r²SCAN+rVV10 then relaxed each glass's atoms and volume at 0 K. Springs kept the hot anions from pairing. So fast a quench leaves more disorder than a real glass has, and the composition may really crystallise or unmix. VASP then calculated the cells in r²SCAN+rVV10 at one k-point, without spin. A cell counts as relaxed if no force is over 0.15 eV/Å. A learned potential proposes how the ions follow a strain or a field, and directions in which it slides are pinned. That can leave one cell's modulus a fifth too high. The moduli are Voigt's averages, an upper bound. Neighbours are counted within 1.32 times the cation's usual distance to its three nearest anions, and their means are over the cations. The mean bond length averages each kind of bond's median. The formation energy is from the elements' crystals and molecules, whose runs had their own cutoff and k-meshes, with no correction. The electrons' responses are plain r²SCAN's. The spectrum is of independent electrons on a finer mesh, with the empty bands raised by HSE06's shift. Tauc's line is fitted where α is 30,000 to 200,000 per cm, and no gap is given where it ends well below the cells' lowest transitions. The index is at 633 nm, from ε∞ in a finite field, with that spectrum's dispersion.", "check_against_measurements": {"summary": "Against measurements on dense films and bulk glasses of oxides and oxynitrides, this method's mean error, and its root-mean-square error in a change, were: density 1% low and 5% (45 cases); Young's modulus 18% low and 21% (29 cases); index 1% high and 3% (34 cases); dielectric constant κ 3% low and 37% (76 cases); Tauc gap 13% low and 23% (31 cases, and 1 with no value). Over amorphous materials of all sorts, they were 1% high and 2% for 50 bond lengths, and 1% high and 13% for 53 coordination numbers. No formation energy or thermal conductivity was compared.", "properties": {"density": {"bar": "met", "least_change_taken_as_resolved": "12%"}, "Young's modulus": {"bar": "missed, with an error in a change of 21% (23% among films), against a bar of 11% and 64% for predicting no change", "least_change_taken_as_resolved": "26%"}, "refractive index": {"bar": "missed, with an error in a change of 4.1% among films, against a bar of 3.5% and 19% for predicting no change", "least_change_taken_as_resolved": "7%"}, "dielectric constant κ": {"bar": "missed, with an error in a change of 37% (45% among films), against a bar of 15% and 90% for predicting no change", "least_change_taken_as_resolved": "57%"}, "Tauc gap": {"bar": "missed, with an error in a change of 23%, against a bar of 9% and 39% for predicting no change", "least_change_taken_as_resolved": "26%"}, "mean bond length": {"bar": "missed, with an error in a change of 2.7% among films, against a bar of 2% and 22% for predicting no change", "least_change_taken_as_resolved": "4%"}, "mean coordination number": {"bar": "missed, with an error in a change of 13% (15% among films), against a bar of 10% and 69% for predicting no change", "least_change_taken_as_resolved": "17%"}}}, "density_g_per_cm3": {"mean": 2.829, "standard_error": 0.038, "cells": 6}, "youngs_modulus_gpa": {"mean": 55.326, "standard_error": 3.233, "cells": 6}, "refractive_index": {"mean": 1.524, "standard_error": 0.01, "cells": 4}, "static_dielectric_constant": {"mean": 4.424, "standard_error": 0.127, "cells": 4}, "tauc_gap_ev": {"mean": 5.879, "standard_error": 0.195, "cells": 4}, "mean_coordination": {"mean": 4.02, "standard_error": 0.01, "cells": 6}, "mean_bond_length_angstrom": {"mean": 1.678, "standard_error": 0.001, "cells": 6}, "formation_energy_ev_per_atom": {"mean": -2.397, "standard_error": 0.011, "cells": 6}, "reuss_lower_bound_on_youngs_modulus_gpa": 48.523, "neighbours": {"Ge": {"O": {"number": 4.043, "median_distance_angstrom": 1.745}}, "O": {"Ge": {"number": 0.93, "median_distance_angstrom": 1.745}, "Si": {"number": 1.08, "median_distance_angstrom": 1.621}}, "Si": {"O": {"number": 4.0, "median_distance_angstrom": 1.621}}}, "spectrum": {"note": "Near and below the gap it includes the defect states that so fast a quench leaves.", "photon_energy_ev": [4.9, 5.4, 5.9, 6.4, 6.9, 7.4, 7.9, 8.4, 8.9], "epsilon_2": [0.0, 0.0, 0.017, 0.086, 0.254, 0.534, 0.81, 0.965, 0.981]}, "notes_on_the_results": {"remarks": ["HSE06's highest filled and lowest empty levels at Γ, which may be a defect's, lie 5.98, 5.63, 5.62, 6.09 eV apart in the cells. It puts the six levels on each side of the gap 1.36 eV further apart, on average, than r²SCAN does.", "Tauc's line is fitted to the cells' mean r²SCAN spectrum of independent electrons, raised by that much, where α is 30,000 to 200,000 cm⁻¹. α first reaches 10,000 cm⁻¹ at 6.30 eV and 100,000 cm⁻¹ at 7.30 eV.", "The cells' own indices are 1.504, 1.552, 1.514, 1.526, and those cells' mean density is 2.844 g/cm³."]}, "run_times": ["melt and quench on the learned potential PET-MAD-S 1.6 (with VASP's single points, to correct its pressure), 6 runs (99 to 102 atoms): 4,072 to 9,634 s each on 4 vCPUs (AMD EPYC, Intel Xeon).", "r²SCAN+rVV10 relaxation in VASP, 6 runs (99 to 102 atoms): 700 to 1,751 s each on 16 vCPUs (AMD EPYC, Intel Xeon).", "r²SCAN response to a field in VASP, 4 runs (99 to 102 atoms): 1,084 to 3,239 s each on 16 vCPUs (AMD EPYC, Intel Xeon).", "r²SCAN+rVV10 force constants in VASP, 4 runs (99 to 102 atoms): 1,017 to 2,217 s each on 16 vCPUs (AMD EPYC, Intel Xeon).", "r²SCAN+rVV10 elastic constants in VASP, 6 runs (99 to 102 atoms): 1,732 to 3,331 s each on 16 vCPUs (AMD EPYC, Intel Xeon).", "HSE06 levels in VASP, 4 runs (99 to 102 atoms): 198 to 327 s each on 16 vCPUs (AMD EPYC, Intel Xeon).", "r²SCAN optical spectrum in VASP, 4 runs (99 to 102 atoms): 533 to 1,272 s each on 16 vCPUs (AMD EPYC, Intel Xeon).", "r²SCAN response to a field in VASP (again, by damped steps, as the Born charges had missed their sum rule), 2 runs (99 atoms): 1,454 to 3,279 s each on 16 vCPUs (AMD EPYC, Intel Xeon)."]}